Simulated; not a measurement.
{"formula": "BaMn2As2", "space_group": "I4/mmm", "property": "relaxed structure and ground state", "method": {"name": "revPBE+D3", "program": "dft", "in_general": "The crystal is relaxed with density functional theory in a plane-wave PAW code, using revPBE+D3, with spin. That is revPBE, a GGA functional, with the D3(BJ) correction for dispersion forces. DFT starts from a learned potential's guess (PET-MAD or PET-OMat) where that lies near the starting structure, and from the starting structure too where the guess goes far. A few collinear magnetic orders are tried wherever a moment survives, and the relaxation keeps the starting symmetry unless such an order lowers it. All this is at 0 K, for perfectly ordered crystals, without zero-point energy, spin–orbit coupling or a Hubbard U."}, "structure": {"cell": {"a": 4.026, "c": 13.064}, "sites": [["Ba", "2a", 0, 0, 0], ["Mn", "4d", 0, 0.5, 0.25], ["As", "4e", 0, 0, 0.3603]], "relaxed_in": "revPBE+D3", "starting_structure": "a calculated one from the Materials Project", "before_relaxation": {"space_group": "I4/mmm", "cell": {"a": 4.264, "c": 13.381}, "sites": [["Ba", "2a", 0, 0, 0], ["Mn", "4d", 0, 0.5, 0.25], ["As", "4e", 0, 0, 0.3619]]}}, "values": {"volume_Å3_per_atom": 21.18, "density_g_per_cm3": 6.23, "formation_energy_eV_per_atom": -0.673, "band_gap_eV": 0.0, "magnetic_order": "antiferromagnetic", "net_spin_moment_μB_per_formula_unit": 0.0, "largest_atomic_spin_moment_μB": 3.28}, "notes_on_the_results": {"notes": ["Relaxed BaMn₂As₂: space group I4/mmm, 5 atoms in the primitive cell, 21.18 Å³ per atom, 6.23 g/cm³", "Neighbours: Ba has 8 As at 3.38 Å [BaAs₈ cube]. Mn has 4 As at 2.48 Å and 4 Mn at 2.85 Å [MnAs₄ tetrahedron]. As has 4 Mn at 2.48 Å and 4 Ba at 3.38 Å. The shortest Ba–Mn distance is 3.84 Å.", "DFT ends in this structure both from the starting structure and from a learned potential's guess.", "Formation energy: −0.673 eV per atom, from bcc Ba (space group Im-3m), antiferromagnetic γ-Mn (space group I4/mmm, not its usual form) and grey As (space group R-3m).", "Magnetism: antiferromagnetic, with no net moment. Spins are opposed in all of the Mn–Mn pairs at 2.85 Å and in none at 4.03 Å. The spins form alternating (101) layers, 1.9 Å apart. The moments within atomic spheres, whose radii are about 0.4 of each atom's shortest bond and so grow with it, are Mn ±3.28 μB.", "This is the lowest state found from 22 collinear starts. On one structure close to the final one, rougher runs with fewer k-points give the states these energies in meV per Mn, by the share of Mn–Mn pairs that are opposed: this order (all at 2.85 Å and all at 6.53 Å), −331; all at 2.85 Å and none at 6.53 Å, −302; half at 2.85 Å and none at 6.53 Å, −151; half at 2.85 Å and half at 6.53 Å, −143; parallel (2.2 μB on Mn), 0. With each relaxed and with the full k-points, this state lies 196 meV per Mn below parallel spins. The list leaves out further states, from +8.0 up.", "Band gap (revPBE+D3): none, or under 0.05 eV, as the valence and conduction bands touch or nearly do. They are at most 0.03 eV apart, and the search goes no further. The density of states at the Fermi level, averaged over about 0.1 eV, is 0.04 per eV per atom."]}, "run_times": {"this_calculation": ["revPBE+D3 single point, 29 runs: from 6 s (5 atoms, 100 k-points, spin-polarised) to 24 s (5 atoms, 864 k-points, spin-polarised) on 4 vCPUs, summing to 5.2 min.", "revPBE+D3 single point, 3 runs (spin-polarised): from 9 s (10 atoms, 288 k-points, light settings) to 10 s (20 atoms, 200 k-points) on 16 vCPUs, summing to 28 s.", "revPBE+D3 relaxation, 5 runs (5 atoms, spin-polarised): from 6 s (147 k-points, 2 steps) to 24 s (400 k-points, 6 steps) on 4 vCPUs (AMD EPYC), summing to 83 s.", "revPBE+D3 relaxation (20 atoms, 98 k-points, spin-polarised, 6 steps): 34 s on 16 vCPUs (AMD EPYC).", "revPBE+D3 single point with band energies, 2 runs (5 atoms, 864 k-points, spin-polarised): 17 s (bands at 9 k-points) and 42 s (bands at 185 k-points) on 4 vCPUs (AMD EPYC).", "revPBE+D3 single point with band energies (5 atoms, 864 k-points, bands at 628 k-points, spin-polarised): 53 s on 16 vCPUs (AMD EPYC).", "s-dftd3, D3 dispersion energies at several volumes (5 atoms): 1 s on 4 vCPUs (AMD EPYC).", "Together these used 61 vCPU-minutes."]}}